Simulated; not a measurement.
{"formula": "Bi12SnO20", "space_group": "I23", "property": "core-level shift in X-ray photoemission", "of": {"line": "O 1s", "reference": "IrO₂, in space group 136"}, "method": {"name": "r²SCAN without spin–orbit coupling, with a core electron taken out of one atom in a supercell of 33 atoms, and the valence electrons relaxed (ΔSCF). Our own script subtracts the reference crystal's result", "program": "VASP 6.6.1, with our DFT code and pydefect 0.10.1 for a charged supercell's images", "known_error": "In our tests on 16 lines of oxides with a gap, 11 shifts were 0.4 to 1.5 eV above the measured ones, by 1.1 on average, and the others, which were Ti's and those of the narrow-gap Bi₂O₂Se, were up to 0.8 below them."}, "notes": ["The hole leaves the supercell charged. The screening part includes a correction of +0.45 eV for its periodic images, with the electrons' permittivity of 5.7 that our DFT code gives in r²SCAN.", "Counted from the valence band's top, as the known error's measurements of such crystals are too, a shift tells as much of that top as of the atom's charge. Counted from the Fermi level, as most spectra are, the line would lie higher by up to that top's real distance from the conduction band. The top is r²SCAN's, whose error differs between kinds of state, so a small shift between two crystals with unlike tops may be the functional's.", "The sites of O are numbered as the structure lists them, and a value without a site is the mean over its atoms.", "A positive shift is a higher binding energy than the reference's. The initial-state part is from the level's depth in the ground state, and the screening part is positive where the hole is screened less well than in the reference. Satellites, vibrations and surfaces are left out.", "The level's depth is from the crystal's own cell, and the screening part from two runs of the supercell with the same settings, with the hole and without. There the hole's atom is a species of its own, and the others may have softer PAW files.", "The reference was calculated at its measured structure.", "The remaining notes are on the crystal's structure and ground state.", "With spin–orbit coupling a gap in r²SCAN is usually too narrow, so it needn't be nearer the real one than the gap without."], "caution": "The crystal's structure or ground state is in some doubt; see the notes after the results.", "structure": {"cell": {"a": 10.26}, "sites": [["Bi", "24f", 0.0153, 0.1767, 0.3198], ["Sn", "2a", 0, 0, 0], ["O", "8c", 0.1888, 0.1888, 0.1888], ["O", "8c", 0.3894, 0.3894, 0.3894], ["O", "24f", 0.0119, 0.3661, 0.7455]], "relaxed_in": "r²SCAN", "starting_structure": "a calculated one from the Materials Cloud three-dimensional crystals database, as copied in the data set Massive Atomic Diversity"}, "values": {"binding_energy_from_the_valence_band_top_eV": 528.03, "binding_energy_shift_eV": -1.97, "initial_state_part_eV": -2.8, "screening_part_eV": 0.83, "binding_energy_from_the_valence_band_top_by_site_eV": {"O1": 528.13, "O2": 527.98, "O3": 528.01}, "binding_energy_shift_by_site_eV": {"O1": -1.87, "O2": -2.02, "O3": -1.99}, "initial_state_part_by_site_eV": {"O1": -2.68, "O2": -2.93, "O3": -2.8}, "screening_part_by_site_eV": {"O1": 0.81, "O2": 0.91, "O3": 0.82}, "counted_from": "the valence band's top", "reference_counted_from": "the Fermi level"}, "ground_state": {"method": "r²SCAN", "program": "our DFT code", "energy_above_hull_meV_per_atom": 16, "magnetic_order": "none"}, "notes_on_the_results": {"notes": ["The remaining notes are on the crystal's structure and ground state.", "The ground state's band edges weren't searched for again with spin–orbit coupling, so its gap with that may be too wide.", "Without spin–orbit coupling, a wide gap in r²SCAN of an oxide of Bi is typically within about 10% of the measured edge of absorption."]}, "run_times": {"this_property": ["Our DFT code, r²SCAN DFPT permittivity and Born charges with their ground state (33 atoms, 32 k-points, 32-point k-mesh for the density and further k-points of its own for the field's response): 36 s on 16 vCPUs (AMD EPYC).", "pydefect, image-charge correction: 1 s on 4 vCPUs (AMD EPYC).", "Its runs, timed or not, include those on its reference."]}}